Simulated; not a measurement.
{"formula": "La3NbO7", "space_group": "Cmcm", "property": "surface energy and band edges", "of": {"face": "(0 0 1)", "terminations": ["La2O3, with 2 O at 1.68 Å beneath it as cut", "2 O, with LaNb at 0.26 Å beneath it as cut"]}, "method": {"name": "r²SCAN on a slab, with HSE06 for the band edges that are marked so", "program": "dft", "known_error": "In our tests on ten faces, ionisation energies were on average 0.4 eV off in HSE06 and 0.8 in r²SCAN, and up to 1.1 and 1.7 too low (MgO), and seven faces' affinities 0.3 and 0.4 eV off on average, and up to 0.9 and 1.2; the surface energy is untested."}, "notes": ["The band edges are the crystal's own, and leave out the face's states in the gap, which either side may hold.", "The cut breaks 14.2 La–O (2.44 to 2.53 Å) and 2.4 Nb–O (2.01 Å) bonds per nm², for the two new faces together.", "The slab's two sides differ, so its energy and stress are their means, and any pair of numbers is in the order of the terminations.", "The slab is bare and stoichiometric. A learned potential (PET-OMat) chose its cut and starting positions, from which r²SCAN relaxed it, with its middle held. A reconstruction may have been missed.", "The remaining notes are on the crystal's structure and ground state.", "A measured crystal that otherwise matches it is reported with a distortion to a lower symmetry, which the calculated one lacks.", "In a wide-gap oxide of Ti, V, Nb, Ta, Mo or W, the gap in r²SCAN is typically 0 to 15% below the measured edge of absorption, by our tests."], "caution": "Some of these results are doubtful; see the notes after them.", "values": {"mean_surface_energy_J_per_m2": 1.14, "ionisation_energy_eV": [4.27, 6.09], "electron_affinity_eV": [0.92, 2.74], "ionisation_energy_hse06_eV": [4.87, 6.73], "electron_affinity_hse06_eV": [0.52, 2.38], "filled_surface_states_above_valence_top_eV": 0.47, "mean_tensile_surface_stress_averaged_over_directions_N_per_m": -0.3, "outer_atoms_move_out_from_slab_middle_A": [{"La": -0.19, "O": -0.1}, {"O": -0.01}]}, "structure": {"cell": {"a": 11.194, "b": 7.56, "c": 7.785}, "sites": [["La", "4a", 0, 0, 0], ["La", "8g", 0.2257, 0.3004, 0.25], ["Nb", "4b", 0, 0.5, 0], ["O", "4c", 0, 0.435, 0.25], ["O", "8g", 0.1301, 0.0254, 0.25], ["O", "16h", 0.1244, 0.3149, 0.534]], "relaxed_in": "r²SCAN", "starting_structure": "a calculated one from the Materials Project", "slab": {"atoms": 66, "thickness_A": 23.4, "surface_cell": {"a": 6.75, "b": 6.75, "gamma": 111.9}}}, "ground_state": {"method": "r²SCAN", "program": "dft", "energy_above_hull_meV_per_atom": 0, "magnetic_order": "none"}, "notes_on_the_results": {"notes": ["The surface stress isn't converged with thickness: a thinner slab gives 0.0 N/m."]}, "run_times": {"this_property": ["The learned potential PET-OMat, first guess at the structure, which DFT may not use (22 atoms): 10 s on 4 vCPUs (Intel Xeon).", "The learned potential PET-OMat, screening and relaxations of candidate slabs, 3 runs (at most 128 atoms): from 2.0 min (1 face) to 8.6 min (13 faces) on 16 vCPUs, summing to 13 min.", "r²SCAN relaxation in a fixed cell, 6 runs (cell with vacuum): from 2.1 min (44 atoms, 9 k-points, 6 steps) to 52 min (132 atoms, 6 k-points, 15 steps) on 16 vCPUs, summing to 95 min.", "r²SCAN single point, 10 runs (cell with vacuum): from 17 s (44 atoms, 4 k-points) to 2.2 min (132 atoms, 6 k-points) on 16 vCPUs (AMD EPYC), summing to 8.9 min.", "r²SCAN single point, 4 runs: from 9 s (22 atoms, 36 k-points) to 23 s (22 atoms, 48 k-points) on 4 vCPUs, summing to 64 s.", "r²SCAN single point with band energies, 3 runs (cell with vacuum): from 83 s (66 atoms, 9 k-points, bands at 13 k-points) to 14 min (132 atoms, 6 k-points, bands at 17 k-points) on 16 vCPUs, summing to 18 min.", "r²SCAN single point with band energies (22 atoms, 3×3×3 k-mesh, bands at 1 k-point): 7 s on 4 vCPUs (AMD EPYC).", "HSE06 single point with band energies (22 atoms, 3×3×3 k-mesh, bands at 5 k-points): 3.5 min on 16 vCPUs (Intel Xeon).", "HSE06 single point (88 atoms, 2 k-points, cell with vacuum): 44 min on 32 vCPUs (AMD EPYC).", "HSE06 single point, 2 runs (44 atoms, 4 k-points, cell with vacuum): 7.5 to 12 min each on 16 vCPUs (AMD EPYC).", "Together these used 66 vCPU-hours.", "These runs were for 3 cuts of its faces together."]}}